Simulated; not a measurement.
{"formula": "HfNbCuSi2", "space_group": "C2/m", "property": "relaxed structure and formation energy", "method": {"name": "r²SCAN", "program": "dft", "known_error": "On alloys and other crystals with few anions or none in our tests, it missed measured formation enthalpies by 0.05 eV per atom and volumes by 1.5% on average. Its competing phases and elements may have used any of our builds. Put on one zero, their energies agreed within 0.13 meV per atom in nine of ten, but about one magnetic run in fifty ended in another state."}, "notes": ["A learned potential took the relaxation's first steps, and DFT finished it. No distortion of lower symmetry was looked for, except any that an order of spins or orbitals brings, so the crystal may be unstable against one.", "The values with spin–orbit coupling rest on a further run, with no atom moved. All the others leave it out.", "The hull is built from a list of measured and predicted phases of these elements, in the same method. Most of those were relaxed by a learned potential and then loosely by DFT, which in a few left the potential's cell as it was.", "In our tests the cohesive energies of 22 transition metals missed by 0.4 eV per atom on average, and a compound carries its elements' errors in proportion.", "The states at the Fermi level are averaged over about 0.1 eV.", "A label such as Si1 counts that element's sites, in the structure's order.", "Our list of phases has no other structure of this formula, so none was compared."], "values": {"formation_energy_eV_per_atom": -0.645, "energy_above_hull_meV_per_atom": 31, "cohesive_energy_eV_per_atom": 5.85, "band_gap_eV": 0.0, "states_at_fermi_level_per_eV_per_atom": 0.17, "unenhanced_sommerfeld_coefficient_mJ_per_K2_per_mol_of_atoms": 0.39, "density_g_per_cm3": 8.61, "volume_Å3_per_atom": 15.09, "magnetic_order": "none", "formation_energy_with_spin_orbit_eV_per_atom": -0.646, "band_gap_with_spin_orbit_eV": 0.0, "states_at_fermi_level_with_spin_orbit_per_eV_per_atom": 0.16, "dimensions_of_bonding": 3, "is_polar": false, "nearest_neighbours_Å": {"Cu–Si": 2.28, "Nb–Si": 2.63, "Hf–Si": 2.69}, "neighbours": {"Hf": "6 Si (2 at 2.69, 2 at 2.77 and 2 at 2.82 Å), 4 Cu (2 at 2.79, 1 at 2.82 and 1 at 3.13 Å), 4 Nb (2 at 3.20, 1 at 3.43 and 1 at 3.47 Å) and 1 Hf at 3.29 Å [1 more Si at 3.21 Å]", "Nb": "6 Si at 2.63 to 2.89 Å, 2 Cu at 2.88 Å, 4 Hf (2 at 3.20, 1 at 3.43 and 1 at 3.47 Å) and 3 Nb (1 at 3.27 and 2 at 3.28 Å)", "Cu": "4 Si (2 at 2.28, 1 at 2.33 and 1 at 2.44 Å), 4 Hf (2 at 2.79, 1 at 2.82 and 1 at 3.13 Å) and 2 Nb at 2.88 Å", "Si1": "3 Cu (2 at 2.28 and 1 at 2.44 Å), 1 Si at 2.44 Å, 1 Nb at 2.70 Å and 4 Hf (2 at 2.77 and 2 at 2.82 Å)", "Si2": "1 Cu at 2.33 Å, 1 Si at 2.34 Å (Cu–Si–Si 105°), 5 Nb (2 at 2.63, 1 at 2.66 and 2 at 2.89 Å) and 2 Hf at 2.69 Å"}, "shortest_distances_of_other_pairs_Å": {"Cu–Cu": 3.25}, "lowest_mixture_of_other_formulas": [{"formula": "HfCuSi", "space_group": "Pnma", "share_of_atoms": 0.36, "formation_energy_eV_per_atom": -0.64, "structure_is_from": "the Materials Project"}, {"formula": "Hf2Nb3Si4", "space_group": "P2_1/c", "share_of_atoms": 0.36, "formation_energy_eV_per_atom": -0.863, "structure_is_from": "Alexandria"}, {"formula": "NbCuSi2", "space_group": "P4/nmm", "share_of_atoms": 0.16, "formation_energy_eV_per_atom": -0.454, "structure_is_from": "Alexandria"}, {"formula": "NbCuSi", "space_group": "P4/nmm", "share_of_atoms": 0.12, "formation_energy_eV_per_atom": -0.526, "structure_is_from": "OQMD"}], "energy_above_that_mixture_meV_per_atom": 31}, "structure": {"cell": {"a": 9.68, "b": 3.797, "c": 9.354, "beta": 118.65}, "sites": [["Hf", "4i", 0.0138, 0, 0.1823], ["Nb", "4i", 0.1924, 0, 0.6046], ["Cu", "4i", 0.2918, 0, 0.1562], ["Si", "4i", 0.3564, 0, 0.9337], ["Si", "4i", 0.467, 0, 0.6053]], "relaxed_in": "r²SCAN", "before_relaxation": {"source": "a calculated one from the Open Quantum Materials Database", "space_group": "C2/m", "cell": {"a": 9.702, "b": 3.826, "c": 9.385, "beta": 118.63}, "sites": [["Hf", "4i", 0.0129, 0, 0.1825], ["Nb", "4i", 0.1923, 0, 0.6041], ["Cu", "4i", 0.2915, 0, 0.1558], ["Si", "4i", 0.3568, 0, 0.9325], ["Si", "4i", 0.4663, 0, 0.6047]]}}, "notes_on_the_results": {"notes": ["The formation energy is relative to hcp Hf, bcc Nb, fcc Cu and diamond Si.", "No lower state came from starting with parallel spins.", "It has no gap, as the valence and conduction bands overlap, by at least 0.69 eV.", "With spin–orbit coupling it has no gap, as the valence and conduction bands overlap by at least 0.58 eV. Without it there is none, as they overlap by at least 0.69 eV. The two overlaps come from different k-points, so a change in them needn't all be the coupling's."]}, "run_times": {"relaxation_and_ground_state": ["The learned potential PET-MAD, first guess at the structure, which DFT may not use (10 atoms): 10 s on 4 vCPUs (Intel Xeon).", "r²SCAN single point, 2 runs (10 atoms): 9 s (240 k-points, light settings) and 27 s (64 k-points, spin-polarised) on 4 vCPUs.", "r²SCAN single point, 3 runs (10 atoms): from 7 s (240 k-points, spin-polarised, light settings) to 11 s (540 k-points) on 16 vCPUs (AMD EPYC), summing to 28 s.", "r²SCAN relaxation (10 atoms, 288 k-points, 6 steps): 15 s on 16 vCPUs (AMD EPYC).", "r²SCAN single point with band energies, 4 runs (10 atoms, 384 k-points): from 7 s (bands at 30 k-points) to 30 s (bands at 1,566 k-points) on 16 vCPUs, summing to 78 s.", "r²SCAN single point with density of states (10 atoms, 144 k-points, 1,152-point k-mesh for the density of states): 10 s on 16 vCPUs (AMD EPYC).", "r²SCAN+SOC single point with density of states (10 atoms, 144 k-points, 1,152-point k-mesh for the density of states): 36 s on 16 vCPUs (AMD EPYC).", "r²SCAN+SOC single point with band energies (10 atoms, 144 k-points, bands at 14 k-points): 12 s on 16 vCPUs (AMD EPYC).", "Together these used 51 vCPU-minutes."]}}